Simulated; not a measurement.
{"formula": "CaLa4P5", "space_group": "Immm", "property": "relaxed structure and formation energy", "method": {"name": "r²SCAN+rVV10", "program": "dft"}, "notes": ["A learned potential took the relaxation's first steps, and DFT finished it. No distortion of lower symmetry was looked for, except any that an order of spins or orbitals brings, so the crystal may be unstable against one.", "The hull is built from a list of measured and predicted phases of these elements, in the same method. Most of those were relaxed by a learned potential and then loosely by DFT, which in a few left the potential's cell as it was.", "The states at the Fermi level are averaged over about 0.1 eV.", "A label such as La1 counts that element's sites, in the structure's order.", "Our list of phases has no other structure of this formula, so none was compared."], "structure": {"cell": {"a": 4.266, "b": 6.005, "c": 21.256}, "sites": [["Ca", "2a", 0, 0, 0], ["La", "4i", 0, 0, 0.1982], ["La", "4i", 0, 0, 0.4024], ["P", "2d", 0.5, 0, 0.5], ["P", "4j", 0.5, 0, 0.1014], ["P", "4j", 0.5, 0, 0.3008]], "relaxed_in": "r²SCAN+rVV10", "before_relaxation": {"source": "a calculated one from the Alexandria database", "space_group": "Immm", "cell": {"a": 4.268, "b": 5.999, "c": 21.291}, "sites": [["Ca", "2a", 0, 0, 0], ["La", "4i", 0, 0, 0.1985], ["La", "4i", 0, 0, 0.4023], ["P", "2d", 0.5, 0, 0.5], ["P", "4j", 0.5, 0, 0.1022], ["P", "4j", 0.5, 0, 0.3011]]}}, "values": {"formation_energy_eV_per_atom": -1.629, "energy_above_hull_meV_per_atom": 84, "cohesive_energy_eV_per_atom": 5.32, "band_gap_eV": 0.0, "states_at_fermi_level_per_eV_per_atom": 0.67, "unenhanced_sommerfeld_coefficient_mJ_per_K2_per_mol_of_atoms": 1.57, "density_g_per_cm3": 4.58, "volume_Å3_per_atom": 27.22, "magnetic_order": "none", "dimensions_of_bonding": 3, "is_polar": false, "nearest_neighbours_Å": {"La–P": 2.96, "Ca–P": 3.0}, "neighbours": {"Ca": "6 P (2 at 3.00 and 4 at 3.03 Å) [CaP₆ octahedron]", "La1": "6 P (2 at 2.96, 2 at 3.00 and 2 at 3.05 Å) [LaP₆ octahedron]", "La2": "6 P (2 at 2.98, 2 at 3.00 and 2 at 3.03 Å) [LaP₆ octahedron]", "P1": "4 La at 2.98 Å and 2 Ca at 3.00 Å", "P2": "4 La (2 at 2.96 and 2 at 3.00 Å) and 2 Ca at 3.03 Å", "P3": "6 La (2 at 3.00, 2 at 3.03 and 2 at 3.05 Å)"}, "lowest_mixture_of_other_formulas": [{"formula": "LaP", "space_group": "Fm-3m", "share_of_atoms": 0.8, "formation_energy_eV_per_atom": -1.819, "structure_is_from": "the Materials Project"}, {"formula": "CaP", "space_group": "P-62m", "share_of_atoms": 0.2, "formation_energy_eV_per_atom": -1.288, "structure_is_from": "the Materials Project"}], "energy_above_that_mixture_meV_per_atom": 84}, "notes_on_the_results": {"notes": ["Through its 6 P, Ca shares edges with 2 Ca and 10 La, and corners with 2 Ca (Ca–P–Ca 180°) and 4 La. Through its 6 P, La1 shares edges with 1 Ca and 11 La, and corners with 2 Ca and 4 La (La–P–La 179 to 180°). Through its 6 P, La2 shares edges with 4 Ca and 8 La, and corners with 6 La (La–P–La 177 to 180°).", "The formation energy is relative to fcc Ca, double hcp La and black P (measured enthalpies usually start from red P or else from white P, which lies higher).", "No lower state came from starting with parallel or opposed spins."], "on_the_method": {"known_error": "On compounds with a large volume per atom in our tests, it missed measured formation enthalpies by 0.06 eV per atom and volumes by 1.7% on average. Its competing phases and elements may have used any of our builds. Put on one zero, their energies agreed within 0.13 meV per atom in nine of ten, but about one magnetic run in fifty ended in another state."}}, "run_times": {"relaxation_and_ground_state": ["The learned potential PET-MAD, first guess at the structure, which DFT may not use (10 atoms): 12 s on 4 vCPUs (AMD EPYC).", "r²SCAN+rVV10 single point, 2 runs (10 atoms): 12 s (120 k-points, light settings) and 14 s (36 k-points, spin-polarised) on 4 vCPUs (AMD EPYC).", "r²SCAN+rVV10 single point, 10 runs: from 6 s (10 atoms, 120 k-points, spin-polarised, light settings) to 18 s (20 atoms, 60 k-points, spin-polarised, light settings) on 16 vCPUs (AMD EPYC), summing to 95 s.", "r²SCAN+rVV10 relaxation (10 atoms, 200 k-points, 4 steps): 11 s on 16 vCPUs (AMD EPYC).", "r²SCAN+rVV10 single point with band energies (10 atoms, 160 k-points, bands at 142 k-points): 11 s on 16 vCPUs (AMD EPYC).", "Together these used 34 vCPU-minutes."]}}